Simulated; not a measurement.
{"formula": "La2CuSbS5", "space_group": "Ima2", "property": "Seebeck coefficient against doping and temperature", "of": {"carriers": "electrons"}, "method": {"name": "Boltzmann equation at a constant relaxation time, on r²SCAN's bands with spin–orbit coupling", "program": "The DFT code and BoltzTraP2 26.3.1", "known_error": "In our only tests with gaps over 1 eV in r²SCAN, on three oxides and TiCoSb, whose gaps reach 2.2 eV, it fell short of all 14 measured coefficients, typically by a third."}, "notes": ["BoltzTraP2 interpolated the bands from 252 k-points that symmetry leaves distinct, and misses further points near the edges by about 1 meV.", "Each mass is that of one parabolic band with as many electrons and the same conductivity or Seebeck coefficient.", "The values without an axis are for grains of all orientations side by side.", "While one sign of carrier conducts, the coefficient depends on how the relaxation time changes with energy, and not on its length. The second set of values has scattering in proportion to the density of states, which in doped crystals missed measurements by more, nearly always falling short, and sometimes had the wrong sign.", "The highest power factor is sought among the dopings of 10¹⁷ to 10²¹ per cm³ that give the coefficient the carriers' own sign, and leave the Fermi level within 0.5 eV of the gap.", "Doping only moves the Fermi level in the static crystal's bands, which is crude at 10²¹ per cm³. Phonon drag and polarons are left out, and whether the crystal can be so doped or so heated isn't calculated.", "The remaining notes are on the crystal's structure and ground state.", "r²SCAN puts Cu's and Ag's filled d levels too high, so such a compound's gap is typically 0.6 to 1.1 eV too narrow, and can close."], "caution": "Some of these results are doubtful; see the notes after them.", "values": {"net_doping_per_cm3": [1e+18, 1e+19, 1e+20, 1e+21], "seebeck_coefficient_microvolt_per_K": {"300 K": [-591, -395, -210, -49], "600 K": [-672, -474, -277, -88], "900 K": [-712, -513, -316, -122]}, "seebeck_coefficient_with_scattering_by_density_of_states_microvolt_per_K": {"300 K": [-469, -277, -125, -4], "600 K": [-598, -401, -211, -41], "900 K": [-657, -459, -263, -79]}, "seebeck_coefficient_by_axis_microvolt_per_K": {"a": {"300 K": [-601, -405, -218, -54], "600 K": [-678, -480, -283, -92], "900 K": [-717, -519, -321, -126]}, "b": {"300 K": [-594, -398, -210, -36], "600 K": [-664, -466, -268, -74], "900 K": [-701, -502, -304, -107]}, "c": {"300 K": [-521, -326, -151, -56], "600 K": [-639, -442, -250, -94], "900 K": [-699, -502, -306, -126]}}, "conductivity_over_relaxation_time_1e18_per_ohm_m_s": {"300 K": [0.028, 0.27, 2.6, 18], "600 K": [0.019, 0.19, 1.9, 13], "900 K": [0.014, 0.14, 1.3, 10]}, "conductivity_over_relaxation_time_by_axis_1e18_per_ohm_m_s": {"a": {"300 K": [0.051, 0.51, 5.0, 38], "600 K": [0.039, 0.39, 3.8, 28], "900 K": [0.028, 0.28, 2.7, 21]}, "b": {"300 K": [0.023, 0.23, 2.2, 14], "600 K": [0.016, 0.16, 1.5, 9.9], "900 K": [0.01, 0.1, 1.0, 7.3]}, "c": {"300 K": [0.0087, 0.084, 0.63, 2.5], "600 K": [0.004, 0.04, 0.36, 2.2], "900 K": [0.0025, 0.025, 0.24, 1.7]}}, "undoped_seebeck_coefficient_microvolt_per_K": {"900 K": -478}, "undoped_seebeck_coefficient_with_scattering_by_density_of_states_microvolt_per_K": {"900 K": -793}, "undoped_seebeck_coefficient_by_axis_microvolt_per_K": {"a": {"900 K": -594}, "b": {"900 K": -382}, "c": {"900 K": 58}}, "undoped_conductivity_over_relaxation_time_1e18_per_ohm_m_s": {"900 K": 0.00028}, "undoped_conductivity_over_relaxation_time_by_axis_1e18_per_ohm_m_s": {"a": {"900 K": 0.00053}, "b": {"900 K": 0.00022}, "c": {"900 K": 7.6e-05}}, "undoped_carriers_of_each_sign_per_cm3": {"900 K": 1.5e+16}, "fermi_level_above_the_conduction_band_bottom_eV": {"300 K": [-0.1, -0.04, 0.03, 0.15], "600 K": [-0.28, -0.16, -0.03, 0.12], "900 K": [-0.48, -0.3, -0.12, 0.08]}, "conductivity_mass_in_electron_masses": {"300 K": [1.0, 1.0, 1.1, 1.6], "600 K": [1.4, 1.5, 1.5, 2.1], "900 K": [2.1, 2.1, 2.1, 2.8]}, "seebeck_mass_in_electron_masses": {"300 K": [2.1, 2.2, 2.3, 1.7], "600 K": [2.0, 2.0, 2.0, 1.5], "900 K": [1.8, 1.8, 1.8, 1.5]}, "highest_power_factor_over_relaxation_time_1e10_W_per_m_K2_s": {"300 K": 13, "600 K": 18, "900 K": 19}, "doping_at_that_power_factor_per_cm3": {"300 K": 2e+20, "600 K": 3e+20, "900 K": 4e+20}, "seebeck_coefficient_at_that_power_factor_microvolt_per_K": {"300 K": -161, "600 K": -187, "900 K": -195}, "gap_of_these_bands_eV": 1.71}, "structure": {"cell": {"a": 13.302, "b": 7.603, "c": 7.71}, "sites": [["La", "4a", 0, 0, 0], ["La", "4b", 0.25, 0.1372, 0.387], ["Cu", "4a", 0, 0, 0.5357], ["Sb", "4b", 0.25, 0.6766, 0.2217], ["S", "4b", 0.25, 0.5111, 0.4994], ["S", "8c", 0.1019, 0.6574, 0.8327], ["S", "8c", 0.1044, 0.1815, 0.6717]], "relaxed_in": "r²SCAN", "starting_structure": "a calculated one from the Materials Project"}, "ground_state": {"method": "r²SCAN", "program": "dft", "energy_above_hull_meV_per_atom": 2, "magnetic_order": "none"}, "notes_on_the_results": {"notes": ["The bands have a gap of 1.71 eV, against a gap of 1.76 eV without spin–orbit coupling. r²SCAN puts empty f bands too low and filled ones too high, so these results would be unreliable if the narrow f bands of La lay near a band edge, which this calculation doesn't tell.", "Within 0.3 eV of their bottom, the conduction bands have minima at a point near k = (0, 0.37, 0) (2 valleys, in one spin–orbit branch), at a point near k = (0, 0.42, 0.02) (2 valleys, in one spin–orbit branch, 0.03 eV higher) and at the zone-boundary point k = (0, 0.5, 0.5) (2 valleys, 0.04 eV higher). Here k is in the reciprocal axes of the conventional cell. Valleys with a barrier of under 15 meV between them count as one. Where the coupling parts the spins, a valley that is named for a point may lie beside it.", "The undoped values hang on the gap, and the coefficient above all on the assumption that electrons and holes have the same relaxation time. At 900 K they hold only for a perfect crystal, since a real one's defects can outnumber so few carriers. At 900 K the coefficient can be tens of μV/K off, since the sums count no state over 18 kT from the Fermi level. At 300 and 600 K the gap is too wide for the sums to give them."]}, "run_times": {"this_property": ["r²SCAN+SOC single point with band energies, 2 runs (18 atoms, 3×3×3 k-mesh): 49 s (bands at 27 k-points) and 2.5 min (bands at 136 k-points) on 16 vCPUs (AMD EPYC).", "r²SCAN+SOC single point with band energies (18 atoms, 3×3×3 k-mesh, bands at 121 k-points): 2.1 min on 16 vCPUs (AMD EPYC).", "BoltzTraP2, band interpolation and Boltzmann transport (18 atoms, 56 bands, 252 irreducible k-points): 11 s on 4 vCPUs (Intel Xeon).", "BoltzTraP2, band interpolation and search for valleys (18 atoms, 56 bands, 252 irreducible k-points): 3 s on 4 vCPUs (Intel Xeon).", "Together these used 88 vCPU-minutes."]}}